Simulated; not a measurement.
{"formula": "InCr(BF4)2", "space_group": "C2/m", "property": "electric field gradients and quadrupole couplings", "method": {"name": "r²SCAN+U (U = 1 eV on Cr)", "program": "dft", "known_error": "In our tests on 74 crystals, none a known magnet or with a U, 83 quadrupole couplings lay typically 10% from the measured ones, but small ones can be far off, and in four salts with nearly degenerate d orbitals Fe's Mössbauer splittings were mostly 1.6 to 3 times too large."}, "notes": ["The gradients are for atoms at rest. Vzz is the tensor's principal value of largest size. A coupling is the size of eQVzz/h, for the isotope's tabulated quadrupole moment Q (Stone, IAEA, INDC(NDS)-0833, 2021). A site's number counts its element's sites in the structure's order.", "Spin–orbit coupling is left out, which can move the gradients at and beside In. In our tests it moved some heavy elements' by next to nothing, and Bi's in Bi₂Se₃ by over half.", "The gradients are those of the magnetic state, whose order, uneven filling of the orbitals or slight distortion can give a site a gradient or an asymmetry that the structure's symmetry forbids. Where it makes a site's atoms differ, the largest is given. An NQR line leaves out the hyperfine field of that order, which would split it.", "The remaining notes are on the crystal's structure and ground state.", "r²SCAN+U can choose the wrong magnetic order, or give one to a crystal that really has none."], "caution": "The crystal's structure or ground state is in some doubt; see the notes after the results.", "values": {"sites": {"In": {"Vzz_1e21_V_per_m2": -19.7, "asymmetry": 0.2, "Vzz_axis": "along c (towards a neighbouring Cr)", "isotope": "115In", "quadrupole_coupling_size_MHz": 367, "highest_NQR_line_MHz": 61.0}, "Cr": {"Vzz_1e21_V_per_m2": 13.6, "asymmetry": 0.07, "isotope": "53Cr", "quadrupole_coupling_size_MHz": 49.5, "highest_NQR_line_MHz": 24.8}, "B": {"Vzz_1e21_V_per_m2": -0.27, "asymmetry": 0.73, "isotope": "11B", "quadrupole_coupling_size_MHz": 0.269, "highest_NQR_line_MHz": 0.146}, "F1": {"Vzz_1e21_V_per_m2": 15.7, "asymmetry": 0.04}, "F2": {"Vzz_1e21_V_per_m2": 14.1, "asymmetry": 0.16}, "F3": {"Vzz_1e21_V_per_m2": 15.1, "asymmetry": 0.17}}}, "structure": {"cell": {"a": 12.28, "b": 5.204, "c": 5.857, "beta": 108.36}, "sites": [["In", "2a", 0, 0, 0], ["Cr", "2c", 0, 0, 0.5], ["B", "4i", 0.337, 0, 0.2581], ["F", "4i", 0.224, 0, 0.112], ["F", "4i", 0.4126, 0, 0.123], ["F", "8j", 0.1415, 0.2802, 0.5917]], "relaxed_in": "r²SCAN+U (U = 1 eV on Cr)", "starting_structure": "a calculated one from the Alexandria database"}, "ground_state": {"method": "r²SCAN+U", "program": "dft", "energy_above_hull_meV_per_atom": 102, "magnetic_order": "antiferromagnetic"}, "notes_on_the_results": {"notes": ["By Löwdin's projections, In's p orbital along the axis of Vzz holds 0.41 electrons, and the two across it 0.16 each on average. These counts move charge from anions to cations, so they compare only between sites with like neighbours, and to about 0.03 electron. In our tests such counts followed large changes of a gradient, but not always those of about 10%.", "The remaining notes are on the crystal's structure and ground state.", "The crystal's relaxation began in space group P-3m1 with 12 atoms in the primitive cell, and didn't keep that symmetry.", "The lowest calculated mixture of competing phases rests on the fitted energy of Cr, with which that metal's compounds are usually off by 0.1 eV for each of its atoms, and seldom by over 0.3. Alloys and other metal-rich compounds of Cr are left out in r²SCAN+U, and one of them might lower the mixture.", "The electrons with a U may settle in several states, and this is the lowest that a search found in this cell.", "The ground state's Fermi level lies about 0.2 eV above a gap of about 0.8 eV, with 2 electrons between them for every 24 atoms, and about 0.7 eV below a gap of about 0.4 eV, with 2 holes between them for every 24 atoms.", "The crystal comes out as a metal with its U, which suits insulators: a U favours moments, and an order of charges or orbitals that would open a gap can be missed."]}, "run_times": {"this_property": ["r²SCAN+U single point with electric field gradients (24 atoms, 144 k-points, spin-polarised): 39 s on 16 vCPUs (AMD EPYC).", "r²SCAN+U single point (24 atoms, 144 k-points, spin-polarised): 57 s on 16 vCPUs (AMD EPYC).", "Together these used 26 vCPU-minutes."]}}